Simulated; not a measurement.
{"formula": "BeAl2O4", "space_group": "Pnma", "property": "the elastic constants, and the bulk, shear and Young's moduli", "method": {"name": "small strains, starting from the crystal as relaxed in RPBE", "program": "our DFT code", "run_in": "RPBE", "as_run": ["Our DFT code strained the relaxed crystal, in RPBE."], "in_general": "The cell is strained slightly along each independent direction, its atoms are relaxed, and the elastic constants are read from the stresses, in the ground state's own method and magnetic order. The moduli are Hill's means for a dense polycrystal at 0 K. They say how a perfect crystal gives at first, and nothing of when it yields or breaks. Our DFT code, VASP or ABINIT gives the forces and stresses, and our own scripts fit the constants to them. Outside our DFT code they also relax the atoms, and they correct VASP's stress for its cutoff."}, "notes": ["Our DFT code strained the relaxed crystal, in RPBE."], "values": {"bulk_modulus_in_GPa": 202, "shear_modulus_in_GPa": 139, "Young's_modulus_in_GPa": 339}, "structure": {"cell": {"a": 9.577, "b": 5.571, "c": 4.496}, "sites": [["Be", "4c", 0.0923, 0.25, 0.4327], ["Al", "4a", 0, 0, 0], ["Al", "4c", 0.2728, 0.25, 0.995], ["O", "4c", 0.0905, 0.25, 0.7868], ["O", "4c", 0.4335, 0.25, 0.241], ["O", "8d", 0.1628, 0.0163, 0.2578]], "relaxed_in": "RPBE", "starting_structure": "a measured one from the Crystallography Open Database"}, "notes_on_the_results": {"notes": ["Elastic constants in GPa (atoms relaxed under strains of about 1%, x along a and y in the plane of a and b): C₁₁ = 381, C₁₂ = 110, C₁₃ = 90.3, C₂₂ = 405, C₂₃ = 85.2, C₃₃ = 463, C₄₄ = 128, C₅₅ = 130, C₆₆ = 121.", "A polycrystal, by Hill's mean: bulk modulus 202 GPa, shear modulus 139 GPa, Young's modulus 339 GPa, Poisson's ratio 0.22."]}, "run_times": {"this_calculation": ["Our DFT code, RPBE relaxation in a fixed cell for the elastic constants, 6 runs (28 atoms, 80 k-points, 6 steps): 16 to 79 s each on 16 vCPUs (Intel Xeon), summing to 4.7 min."]}}